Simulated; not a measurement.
{"formula": "UOs2Si2", "space_group": "I4/mmm", "property": "optical response and colour of a metal", "method": {"name": "r²SCAN", "program": "dft", "known_error": "In our tests on 21 metals, its reflectance near 633 nm missed the measured one by 4 percentage points in the median, but by 19 to 28 in copper, TiN and AuAl₂, and in an earlier test by 38 in VN."}, "notes": ["The spectrum is that of independent particles, without local fields or spin–orbit coupling. The free electrons' damping isn't calculated, but taken as 0.1 eV. The transitions between bands are smeared by 0.1 eV, and their lifetimes, which would smooth peaks and dips, are left out.", "A reflectance is a flat surface's at normal incidence, and the colour is that of its mirror reflection in daylight. They and ε are means over polarisations. The film is free-standing and has that mean ε, and the sunlight is AM1.5G. The sphere is far smaller than the wavelength, and a value for a range is a mean over photon energy.", "These are the figures of the magnetic order that is given, and can change much with that order. The plasma energy and colour can be far off if the moments are false. Correlation, which makes the electrons of a narrow f band heavier, is left out, so the real plasma energies are probably lower. Its magnetic order, with its orbitals, has less symmetry than the structure, and so adds to any difference between polarisations. Domains, or warmth, would average that part out. r²SCAN misplaces the f levels of uranium, so the transitions from or to them are unreliable.", "The lowest plasmon is taken as the first energy at which ε₁ rises through zero with an ε₂ under 2, or under 5 if that zero is sharp. The strongest peak of energy loss can lie far higher. Over 8 eV ε₁ often grazes zero, so the plasmon can be many eV wide, and another zero could have counted. Its energy hasn't been tested against measurement.", "The remaining notes are on the crystal's structure and ground state.", "A partly filled 5f shell has several states in r²SCAN, and a calculation can end in one that is up to 0.1 eV per atom above the lowest, with another gap and another ranking of the magnetic orders. In our tests, r²SCAN's volumes for metals with moments on uranium ran from 4% too small to 7% too large.", "DFT can miss strong correlation in the 5f bands of uranium, so the real states at the Fermi level may be quite different.", "r²SCAN can give a metal moments that are too large, or that the real one lacks, and can choose the wrong order."], "caution": "The crystal's structure or ground state is in some doubt; see the notes after the results.", "values": {"unscreened_plasma_energy_of_free_electrons_eV": 2.99, "polarisation_of_plasmon_and_onset": "along c", "lowest_plasmon_eV": 18.65, "interband_onset_eV": null, "reflectance_percent": {"450 nm": 44, "550 nm": 46, "633 nm": 49, "650 nm": 49}, "permittivity_at_633_nm": {"ε1": 5.6, "ε2": 18}, "interband_ε2": {"0.5 eV": 44, "0.75 eV": 30, "1 eV": 36, "1.25 eV": 25, "1.5 eV": 17, "2 eV": 17, "3 eV": 14, "5 eV": 9.4}, "colour_CIELAB": {"L*": 74, "a*": 2, "b*": 3, "C*": 3}, "sunlight_absorbed_by_an_opaque_piece_percent": 49, "daylight_through_a_10_nm_film_percent": 29, "width_of_hyperbolic_range_eV": null, "absorption_of_a_small_sphere_in_water_um2_per_um3": {"400 to 700 nm": 13, "700 to 1350 nm": 5.9}, "mean_interband_ε2_from_800_to_2500_nm": 29}, "structure": {"cell": {"a": 4.176, "c": 9.56}, "sites": [["U", "2a", 0, 0, 0], ["Os", "4d", 0, 0.5, 0.25], ["Si", "4e", 0, 0, 0.3721]], "relaxed_in": "r²SCAN", "starting_structure": "a calculated one from the Materials Project"}, "ground_state": {"method": "r²SCAN", "program": "dft", "energy_above_hull_meV_per_atom": 0, "magnetic_order": "antiferromagnetic"}, "notes_on_the_results": {"notes": ["The free electrons' plasma energy is 2.99 eV (2.6 across c and 3.6 along c). The plasmon is given for light polarised along c, where the crystal conducts best. That polarisation's ε₁ first rises through zero at 0.68 eV, but with an ε₂ of 32 that is too damped to count as a plasmon. The lowest zero that is sharp, or has little loss, is the plasmon at 18.65 eV.", "For light polarised along c, the ε₂ of the transitions between bands is already over 1 at 0.3 eV, the lowest energy that is looked at, so no onset is given. A clear window, in which it stays under 1 just above the plasmon, is looked for only where the plasmon lies under 5 eV.", "At 633 nm, by axis, ε is 9.4 + 17i across c and −2.1 + 19i along c. Depending on the polarisation, the reflectance runs from 43 to 55%, a contrast of 12 points.", "The absorption of a small sphere of it in water has no strong, clear peak between 0.5 and 5 eV, but rises to 41 μm² per μm³ by 5 eV. The sphere's plasmon needs ε₁ near −3.5 and a small ε₂.", "From 1.06 eV to 1.70 eV, ε₁ is negative for one polarisation and positive for another, and that is the widest of several such stretches. But to count as hyperbolic it has to be larger in size than ε₂ in both, and no such range is 0.05 eV wide. Within that stretch it comes nearest at 1.31 eV, where ε is 1.0 + 18i across c and −7.8 + 29i along c.", "The order of its spins splits polarisations that the structure makes alike, so its contrast between polarisations and any hyperbolic range may owe something to that order, and aren't given as values.", "The remaining notes are on the crystal's structure and ground state.", "The ground state's moments on uranium are the spins alone, without the orbital moments that spin–orbit coupling brings. The real moments on uranium, and their order, may be quite different, and in many such metals they vanish.", "In its magnetic order, a distortion strains the crystal by up to 0.2%, which is averaged out in the structure that is given."]}, "run_times": {"this_property": ["r²SCAN single point with independent-particle optics (10 atoms, 576 k-points, 94 empty bands, spin-polarised): 33 min on 16 vCPUs (AMD EPYC)."]}}